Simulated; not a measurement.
{"formula": "Cu7As", "space_group": "Pmmn", "property": "orbital make-up of the electronic states", "method": {"name": "r²SCAN+rVV10, with Löwdin's projections of the states", "program": "our DFT code", "known_error": "In our tests on 61 crystals, our DFT code and VASP agreed within 0.05 eV on a centre and 1 point on a share nine times in ten, but another choice of orbitals often changes a share by 10 to 60% of itself, and typically moves a centre by 0.1 eV, or by 0.3 for an early metal's d and 0.7 for a metal's p."}, "notes": ["Our DFT code projects the states on free atoms' orbitals, made orthogonal by Löwdin's method, and our own script averages over energy, so counts and shares are approximate.", "A shell's centre is the mean energy of the middle 80% of its filled states, over all its element's atoms, and its marks are the means around their 10% and 90% points. Its count includes its share of the bonds, so a formally empty shell has one too.", "Energies are from the Fermi level, and states are counted down to −12 eV, or −17 for As 4s and As 4p. A shell may have gaps between its marks, so its centre is a mean and needn't be a level. Weight in a distant band can pull a mark far out, and the centre too.", "Densities of states are of both spins, and are converged to about 5%, except beside narrow peaks and in dips. Those at the Fermi level are averaged over about 0.1 eV, so beside a steep edge they take in its tail."], "caution": "Some of these results are doubtful; see the notes after them.", "values": {"filled_shells": {"Cu 3d": {"electrons_per_atom": 9.8, "centre_eV": -3.11, "lower_mark_eV": -4.7, "upper_mark_eV": -1.8}, "As 4s": {"electrons_per_atom": 1.8, "centre_eV": -10.83, "lower_mark_eV": -13.9, "upper_mark_eV": -3.3}, "As 4p": {"electrons_per_atom": 3.6, "centre_eV": -3.93, "lower_mark_eV": -8.6, "upper_mark_eV": -0.7}}, "states_at_the_fermi_level_per_eV_per_atom": 0.3, "mean_states_per_eV_per_atom_in_ranges_from_the_fermi_level": {"−1.5 to 0 eV": 0.37, "−0.3 to 0 eV": 0.29, "0 to 0.3 eV": 0.31, "0 to 1.5 eV": 0.28}, "shares_at_the_fermi_level_percent": {"Cu 3d": 30, "As 4p": 19, "As 4s": 1, "the rest": 50}, "states_at_the_fermi_level_per_eV_per_atom_of_its_element": {"Cu 3d": 0.1, "As 4s": 0.029, "As 4p": 0.46}}, "structure": {"origin_choice": 2, "cell": {"a": 2.558, "b": 3.587, "c": 21.802}, "sites": [["Cu", "2a", 0.25, 0.25, 0.0284], ["Cu", "2a", 0.25, 0.25, 0.1427], ["Cu", "2a", 0.25, 0.25, 0.2573], ["Cu", "2a", 0.25, 0.25, 0.3742], ["Cu", "2a", 0.25, 0.25, 0.6852], ["Cu", "2a", 0.25, 0.25, 0.7993], ["Cu", "2a", 0.25, 0.25, 0.9139], ["As", "2a", 0.25, 0.25, 0.567]], "relaxed_in": "r²SCAN+rVV10", "starting_structure": "a calculated one from the Open Quantum Materials Database"}, "ground_state": {"method": "r²SCAN+rVV10", "program": "our DFT code", "energy_above_hull_meV_per_atom": 40, "magnetic_order": "none"}, "notes_on_the_results": {"notes": ["Within 1.5 eV of the Fermi level the density of states, per eV and atom and averaged over about 0.1 eV, is highest (0.63) at the lower end of that range. Within 1.5 eV of the Fermi level it is lowest (0.25) at +1.15 eV.", "The rest of the states lies in shells that aren't named, such as most elements' outer s, or in no orbital, as between the atoms. At the Fermi level it is so large that the named shells are a poor description. Most metals' empty p shells aren't projected on, so their neighbours' counts and shares take in part of that weight."]}, "run_times": {"this_property": ["Our DFT code, r²SCAN+rVV10 single point with density of states (16 atoms, 420 k-points, 1,404-point k-mesh for the density of states): 2.4 min on 16 vCPUs (Intel Xeon)."]}}